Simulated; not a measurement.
{"formula": "Rb3AgMn2Br9", "space_group": "P-3m1", "property": "plasma frequency and Fermi velocity", "method": {"name": "r²SCAN+U+rVV10 (U = 1.7 eV on Mn)", "program": "The DFT code and BoltzTraP2 26.3.1", "known_error": "In our tests on 28 metals, its plasma frequencies missed the measured ones by 13% in the median and were mostly too high, most of all in the magnets Fe and FeSn, at 1.7 and 2.6 times the measured."}, "notes": ["BoltzTraP2 interpolated the bands from 394 irreducible k-points. The sums over the Fermi surface are at 300 K, without spin–orbit coupling. The plasma frequency is Drude's, unscreened. All electrons are taken to have one mean free path λ, which isn't calculated. Correlations that make electrons heavier are left out.", "These figures depend on the U, and this method can leave a real Mott insulator metallic.", "These are the figures of the magnetic order that is given, and can change much with that order.", "The remaining notes are on the crystal's structure and ground state.", "r²SCAN+U+rVV10 can choose the wrong magnetic order, or give one to a crystal that really has none."], "caution": "The crystal's structure or ground state is in some doubt; see the notes after the results.", "values": {"plasma_frequency_eV": 1.56, "rms_fermi_velocity_1e5_m_per_s": 4.49, "resistivity_times_mean_free_path_1e-16_ohm_m2": 96.8, "lowest_plasma_frequency_eV": 1.54, "highest_plasma_frequency_eV": 1.57, "resistivity_times_mean_free_path_along_best_axis_1e-16_ohm_m2": 95.4, "resistivity_times_mean_free_path_along_worst_axis_1e-16_ohm_m2": 97.5, "spin_polarisation_of_current_percent": 100}, "structure": {"cell": {"a": 7.515, "c": 9.222}, "sites": [["Rb", "1a", 0, 0, 0], ["Rb", "2d", "1/3", "2/3", 0.3386], ["Ag", "1b", 0, 0, 0.5], ["Mn", "2d", "1/3", "2/3", 0.8323], ["Br", "3e", 0.5, 0, 0], ["Br", "6i", 0.1698, 0.8302, 0.6726]], "relaxed_in": "r²SCAN+U+rVV10 (U = 1.7 eV on Mn)", "starting_structure": "a calculated one from the Alexandria database"}, "ground_state": {"method": "r²SCAN+U+rVV10", "program": "dft", "energy_above_hull_meV_per_atom": 18, "magnetic_order": "ferromagnetic"}, "notes_on_the_results": {"notes": ["The plasma frequency is 1.57 eV in the ab plane and 1.54 along c, with a root mean square of 1.56.", "The resistivity times λ is 97.5 × 10⁻¹⁶ Ω m² in the ab plane and 95.4 along c, with a harmonic mean of 96.8.", "The mean plasma frequency is 1.56 eV for the majority spin and 0.00 eV for the minority spin, which add in squares. In these sums the two spins have 0.14 and 0.00 states per eV and atom. With one relaxation time, the current's spin polarisation is 100%, in favour of the majority spin.", "The remaining notes are on the crystal's structure and ground state.", "The Mn ions lie on a symmetry axis and, by a rough count from the net moment, may have their d level partly filled, and no run started from a Jahn–Teller distortion that alternates from ion to ion. So r²SCAN+U+rVV10 could have missed a gap that needs such a distortion, or an order of the orbitals or charges.", "The ground state's Fermi level lies about 0.6 eV below a gap of about 1.8 eV, with 1 hole between them for every 15 atoms.", "The crystal comes out as a metal with its U, which suits insulators: a U favours moments, and an order of charges or orbitals that would open a gap can be missed."]}, "run_times": {"this_property": ["r²SCAN+U+rVV10 single point with band energies, 7 runs (15 atoms, 288 k-points, spin-polarised): from 43 s (bands at 24 k-points) to 2.3 min (bands at 394 k-points) on 16 vCPUs (Intel Xeon), summing to 11 min.", "BoltzTraP2, band interpolation and Boltzmann transport, 4 runs (15 atoms, 4 bands): from 2 s (24 irreducible k-points) to 3 s (131 irreducible k-points) on 4 vCPUs (AMD EPYC), summing to 9 s.", "Together these used 2.8 vCPU-hours."]}}